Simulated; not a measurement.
{"film": "hydrogenated amorphous silicon carbide (SiC:H) with 42% H", "guest": "Zr", "charge": "0", "method": "Plane-wave PAW DFT in our DFT code, at Γ, in fixed periodic cells with one added atom of the guest. Many starts were proposed by a learned potential, and r²SCAN found every structure here, with a cutoff of 330 eV, coarse grids and a held total spin. Energies are single points at those structures, with a free spin and the program's search for lower electronic states, in r²SCAN, r²SCAN+rVV10 and PBEsol at 570 eV, and in HSE06 and DD-PBE0 at 510 eV. (The cutoffs are smooth, and the program's warnings quote their upper ends, 10% higher.) Another method may prefer another site, spin or path than r²SCAN's. DD-PBE0 is PBE0 with 1/ε∞ of exact exchange, here 0.24. A full shell with a wide gap was tested for a magnetic state only in r²SCAN. There is no spin–orbit coupling, and no thermal or zero-point term. A cell's highest filled and lowest empty Kohn–Sham levels are given where they lie at the guest, shifted for its images, which can put them outside the gap.", "cells": "The film is modelled by 5 periodic cells, with no surface, which were chosen from 12 for a low energy and a wide gap. Each was built from chosen groups, with no dangling bond, by Wooten, Winer and Weaire's bond switching on our own rough springs, at a chosen 1.95 g/cm³, so its chemistry is assumed, and a deposited film has more defects. The learned potential PET-MAD-S 1.6 then relaxed each, with or without a brief anneal, and kept whichever of 70 or more local disturbances lowered it, and r²SCAN+rVV10 relaxed it to zero stress. This record uses 3 of them.", "check_against_measurements": "This film and charge haven't been checked. In the method's main check, which it missed, singly charged ions' barriers in SiO₂ and As₂Se₃ were about a quarter too low. Six looser comparisons were from 56% too low to 31% too high, and four disputed or doubtful measurements were missed by factors of 2 to 9.", "known_errors": "Cells' barriers scatter by a median 21% of their mean. A missed chain leaves a barrier too high, and a missed site too low. Searched twice as hard from another seed, 11 barriers under 2.8 eV moved by a mean of 7% (37% at worst). Higher ones are usually too high: 11 moved by a mean of 12% (39% at worst), mostly downwards. The RPA, at r²SCAN's structures, differed from 113 full shells' barriers by a mean of 4%, and VASP's r²SCAN from 14 barriers by 1%. In cells four times as large, 9 barriers at charge +1 moved by a mean of 1.4%, and 3 other saddles weren't found again. Real films have rarer and deeper traps, and other defects, than a few small cells do.", "film_alone": {"atoms_in_a_cell": {"Si": 40, "C": 44, "H": 60}, "density_g_per_cm3": 1.98, "r²SCAN_permittivity_at_Γ_as_a_median_of_three_cells": {"static": 5.76, "optical": 4.25}, "gap_at_Γ_eV": {"r²SCAN": 3.09, "r²SCAN+rVV10": 3.06, "PBEsol": 2.67, "HSE06": 3.7, "DD-PBE0": 4.37}}, "definitions": "A cell's barrier is the highest top on the lowest chain of hops found that takes the guest from its lowest site to a site at least 10 Å away, and counts from the lowest site. The search, in r²SCAN, pulled the guest from the low sites in many directions, ran elastic bands between some of them, converged the saddles that mattered, and relaxed to both sides of each. The other methods were run only at the first site and r²SCAN's one or two highest tops, so they can miss their own highest. It's that atom's own barrier, with no field and no other defect. The charge is the whole cell's, and the barrier has no correction for its images. The film's strain energy is that of its atoms as they stand, with the guest taken away, over the untouched film. Its lasting change compares the last site with the first, each emptied and relaxed. Two of the film's atoms count as bonded up to 0.33 Å over their covalent radii's sum, unless both are Si, Ge, B or P and they share two or more N, O or C neighbours. A bond is listed as broken or made only if their distance also changes by over 0.5 Å, and a metal's contacts with metals, Si or Ge aren't listed.", "this_charge's_mean_energy_over_the_stablest_at_mid-gap_eV": {"r²SCAN": 0.0, "HSE06": 0.0}, "mean_barrier_eV": {"r²SCAN": 4.0, "r²SCAN+rVV10": 3.93, "PBEsol": 3.72, "HSE06": 4.19, "DD-PBE0": 4.19}, "methods_spread_percent_of_r²SCAN's": 12, "methods_agree_on_the_cells'_order": true, "rates": {"about": "log₁₀ of the rate a second of such a move, from each method's mean barrier, with an assumed prefactor of 10¹³ a second, no field, and the film and the charge unchanged. An error of 0.2 eV is 1.5 powers of ten at 400 °C.", "100 °C": {"r²SCAN": -41.0, "r²SCAN+rVV10": -40.1, "PBEsol": -37.2, "HSE06": -43.6, "DD-PBE0": -43.6, "r²SCAN's_slowest_and_fastest_cells": [-48.8, -35.8]}, "400 °C": {"r²SCAN": -16.9, "r²SCAN+rVV10": -16.4, "PBEsol": -14.9, "HSE06": -18.4, "DD-PBE0": -18.4, "r²SCAN's_slowest_and_fastest_cells": [-21.3, -14.0]}}, "by_cell": {"cell 1": {"search": "7 paths that a learned potential proposed, 622 pulls (261 of them drawing together atoms of the film that had lost a bond) and 19 bands met 440 sites and 71 converged saddles, in 37,424 force calls, of which the last 2,189 gained little or nothing.", "barrier_eV": {"r²SCAN": 4.58, "r²SCAN+rVV10": 4.53, "PBEsol": 4.36, "HSE06": 4.83, "DD-PBE0": 4.84}, "r²SCAN": {"lowest_site": {"film's_bonds_changed": {"broken": {"Si–H": 2, "Si–C": 2, "C–H": 4}, "made": {"Si–C": 1, "Si–H": 2, "C–H": 3}}, "neighbours_Å": "H 1.83, H 1.98, H 2.01, C 2.15, C 2.35, Si 2.67", "cell's_moment_μB": 0, "highest_filled_level": {"over_the_film's_valence_edge_eV": 0.19, "share_on_the_guest": 0.2}, "lowest_empty_level": {"over_the_film's_valence_edge_eV": 2.47, "share_on_the_guest": 0.37}, "film's_strain_energy_eV": 5.46, "atoms_within_3.6_Å_of_the_guest_xyz": "H 0.72 -0.04 1.69; H 0.44 -1.75 0.82; H -1.39 0.93 1.13; C 1.42 0.93 -1.32; H 1.29 1.83 -0.66; C -1.97 -1.29 0.03; Si 0.69 -1.88 -1.77; Si -0.79 -2.63 0.33; H -2.00 1.14 -1.66; Si -2.43 -0.21 1.45; H -1.63 2.44 -0.47; Si 3.06 0.05 -0.95; H 2.43 -1.69 1.52; H 2.14 1.11 2.36; C 2.63 -1.81 -1.26; H -0.83 -0.70 3.30; C -2.44 0.53 -2.45; Si -2.91 -1.13 -1.58; H -1.60 0.33 -3.11"}, "highest_top": {"distance_from_the_lowest_site_Å": 9.7, "film's_bonds_changed_since_then": {"broken": {"Si–H": 4, "C–H": 2}, "made": {"Si–C": 1, "Si–H": 4, "C–H": 2}}, "neighbours_Å": "H 1.80, H 1.81, H 2.03, H 2.32", "cell's_moment_μB": 0, "lowest_empty_level": {"over_the_film's_valence_edge_eV": 1.7, "share_on_the_guest": 0.43}, "film's_strain_energy_eV": 6.16, "atoms_within_3.6_Å_of_the_guest_xyz": "H 1.56 -0.19 -0.87; H 0.29 1.48 -0.99; H -1.70 -0.80 -0.78; H 1.49 1.67 0.60; H 0.74 -1.49 -1.85; C -1.81 -1.76 -0.17; Si -0.43 0.69 -2.40; H 0.48 -1.91 1.85; H -1.75 1.78 1.32; H 1.53 -0.15 2.44; H -1.00 -0.94 2.73; Si -0.40 -3.02 -0.28; C 0.77 -2.75 1.20; C 0.38 -2.53 -1.88; H 3.05 -0.98 -0.25; H 1.80 -2.58 0.87; C 2.39 2.23 0.31; H -0.73 3.21 -0.17"}, "hops": [{"top_eV": 2.15, "neighbours_at_the_top_Å": "H 1.82, H 1.89, H 2.10, C 2.17, H 2.22, C 2.37, H 2.40", "next_site_eV": 0.99, "neighbours_there_Å": "H 1.83, H 1.88, H 2.09, C 2.21, C 2.26, H 2.26, C 2.31, H 2.41", "guest_moves_Å": 1.2, "film's_largest_move_Å": 2.4}, {"top_eV": 3.51, "top_is": "the highest point of a pull or a band, as no saddle converged", "neighbours_at_the_top_Å": "H 1.83, H 2.16, H 2.24, C 2.27, H 2.33, C 2.36, H 2.40, Si 2.62, C 2.71", "next_site_eV": 0.35, "neighbours_there_Å": "H 1.85, H 1.90, H 2.01, C 2.17, C 2.29", "guest_moves_Å": 1.1, "film's_largest_move_Å": 2.8, "lesser_sites_passed": 4}, {"top_eV": 4.54, "neighbours_at_the_top_Å": "H 1.91, H 1.98, H 2.07, C 2.14, H 2.14, C 2.18", "next_site_eV": 0.98, "neighbours_there_Å": "H 1.83, H 1.93, H 1.95, H 1.97, C 2.16, C 2.28", "guest_moves_Å": 0.2, "film's_largest_move_Å": 5.3}, {"top_eV": 4.16, "neighbours_at_the_top_Å": "H 1.80, H 1.81, H 1.86, H 1.97, H 2.43", "next_site_eV": 2.92, "neighbours_there_Å": "H 1.82, H 1.86, H 1.96, H 2.01, H 2.29, H 2.54, Si 2.69", "guest_moves_Å": 2.7, "film's_largest_move_Å": 3.8, "lesser_sites_passed": 3}, {"top_eV": 4.39, "top_is": "the highest point of a pull or a band, as no saddle converged", "neighbours_at_the_top_Å": "H 1.84, H 2.02, H 2.05, H 2.05, C 2.63, Si 2.64, Si 2.86, C 2.89", "next_site_eV": 2.65, "neighbours_there_Å": "H 1.83, H 1.91, C 2.26, C 2.54, Si 2.70, C 2.75", "guest_moves_Å": 4.8, "film's_largest_move_Å": 3.1, "lesser_sites_passed": 5}, {"top_eV": 4.58, "neighbours_at_the_top_Å": "H 1.80, H 1.81, H 2.03, H 2.32", "next_site_eV": 3.33, "neighbours_there_Å": "H 1.81, H 1.85, H 2.15, H 2.16, H 2.33, H 2.53, H 2.55, H 2.61, Si 2.81, Si 2.87", "guest_moves_Å": 4.3, "film's_largest_move_Å": 4.9, "lesser_sites_passed": 2}], "film's_bonds_changed_at_the_end": {"broken": {"Si–H": 5, "C–H": 2}, "made": {"Si–C": 1, "Si–H": 4, "C–H": 2}}, "lasting_change_in_the_film_eV": -0.3}}, "cell 2": {"search": "5 paths that a learned potential proposed, 236 pulls (99 of them drawing together atoms of the film that had lost a bond) and 11 bands met 172 sites and 31 converged saddles, in 12,103 force calls, of which the last 7,227 gained little or nothing.", "barrier_eV": {"r²SCAN": 3.83, "r²SCAN+rVV10": 3.73, "PBEsol": 3.59, "HSE06": 4.07, "DD-PBE0": 4.06}, "r²SCAN": {"lowest_site": {"film's_bonds_changed": {"broken": {"Si–C": 3}, "made": {"Si–Si": 1}}, "neighbours_Å": "H 1.98, C 2.14, C 2.19, C 2.34, Si 2.52", "cell's_moment_μB": 0, "lowest_empty_level": {"over_the_film's_valence_edge_eV": 2.4, "share_on_the_guest": 0.48}, "film's_strain_energy_eV": 5.36, "atoms_within_3.6_Å_of_the_guest_xyz": "H -0.32 1.81 0.73; C -1.17 -1.77 0.25; C -0.06 0.98 -1.95; C 2.04 0.48 1.04; H -1.81 -1.44 -0.59; Si 2.26 -1.10 0.13; Si 1.14 2.01 1.29; H -0.17 -0.52 2.98; H -2.08 2.13 -0.60; H -1.51 0.61 2.80; Si -1.26 2.45 -1.82; Si -0.69 -0.21 -3.23; Si 1.63 1.48 -2.55; Si -2.29 -1.98 1.68; Si -0.56 -3.42 -0.38; C -0.69 0.33 3.45; H -2.79 -1.06 -1.98"}, "highest_top": {"distance_from_the_lowest_site_Å": 3.4, "film's_bonds_changed_since_then": {"broken": {"Si–Si": 1, "C–H": 2}, "made": {"Si–H": 1, "Si–C": 3}}, "neighbours_Å": "H 1.88, H 1.90, C 1.99, H 2.24, H 2.56, H 2.63, H 2.65", "cell's_moment_μB": 0, "lowest_empty_level": {"over_the_film's_valence_edge_eV": 1.86, "share_on_the_guest": 0.46}, "film's_strain_energy_eV": 9.91, "atoms_within_3.6_Å_of_the_guest_xyz": "H 0.99 -1.46 0.63; H -1.34 1.35 0.03; C 0.89 -0.44 -1.73; H 1.04 0.27 1.96; H -1.04 -2.33 -0.14; H -1.28 -1.03 2.05; H 0.94 2.47 0.15; H -2.78 -0.50 0.23; Si 1.34 -1.28 2.21; H 2.83 -0.63 0.42; C -0.54 -1.79 2.34; H -0.89 2.47 1.85; H 0.29 1.99 -2.52; Si 2.56 0.30 -2.03; H -2.26 0.03 -2.40; Si -0.63 -3.17 1.09; Si 0.81 -1.87 -2.90; H -2.46 1.70 -1.97; C 3.11 -1.27 1.27"}, "hops": [{"top_eV": 3.77, "neighbours_at_the_top_Å": "H 1.90, H 2.00, C 2.10, H 2.21, H 2.23, C 2.35, H 2.41, H 2.46", "next_site_eV": 2.07, "neighbours_there_Å": "H 1.89, H 1.97, C 2.06, H 2.25, H 2.32, C 2.48, H 2.48, H 2.52", "guest_moves_Å": 1.9, "film's_largest_move_Å": 3.4, "lesser_sites_passed": 5}, {"top_eV": 3.83, "neighbours_at_the_top_Å": "H 1.88, H 1.90, C 1.99, H 2.24, H 2.56, H 2.63, H 2.65", "next_site_eV": 1.81, "neighbours_there_Å": "H 1.83, H 1.88, C 2.26, C 2.28, H 2.30, H 2.32, H 2.38, H 2.41", "guest_moves_Å": 3.4, "film's_largest_move_Å": 1.7, "lesser_sites_passed": 1}, {"top_eV": 3.5, "neighbours_at_the_top_Å": "H 1.84, H 2.18, H 2.21, C 2.21, H 2.47, H 2.51", "next_site_eV": 1.88, "neighbours_there_Å": "H 1.85, H 1.85, H 2.11, H 2.19, C 2.20, C 2.38", "guest_moves_Å": 1.8, "film's_largest_move_Å": 2.0}, {"top_eV": 3.81, "neighbours_at_the_top_Å": "H 1.84, H 1.92, H 2.09, H 2.11, C 2.25", "next_site_eV": 1.37, "neighbours_there_Å": "H 1.88, C 2.15, H 2.27, C 2.29, H 2.43, Si 2.66", "guest_moves_Å": 2.6, "film's_largest_move_Å": 2.8, "lesser_sites_passed": 3}, {"top_eV": 3.47, "neighbours_at_the_top_Å": "H 1.91, H 1.96, C 2.13, H 2.43, H 2.56, Si 2.58, H 2.61", "next_site_eV": 1.29, "neighbours_there_Å": "H 1.97, C 2.05, H 2.22, H 2.30, H 2.52, Si 2.68, Si 2.78", "guest_moves_Å": 1.3, "film's_largest_move_Å": 3.0, "lesser_sites_passed": 1}, {"top_eV": 3.4, "neighbours_at_the_top_Å": "H 1.86, H 1.97, H 1.97, H 2.23, Si 2.76", "next_site_eV": 1.97, "neighbours_there_Å": "H 1.84, H 1.92, H 2.42, H 2.42, H 2.42, C 2.49, Si 2.66, Si 2.66, Si 2.82", "guest_moves_Å": 3.8, "film's_largest_move_Å": 3.7, "lesser_sites_passed": 4}], "film's_bonds_changed_at_the_end": {"broken": {"Si–H": 2, "Si–Si": 1}, "made": {"Si–C": 3}}, "lasting_change_in_the_film_eV": 2.35}}, "cell 3": {"search": "8 paths that a learned potential proposed, 465 pulls (198 of them drawing together atoms of the film that had lost a bond) and 7 bands met 310 sites and 58 converged saddles, in 26,819 force calls, of which the last 7,571 gained little or nothing.", "barrier_eV": {"r²SCAN": 3.61, "r²SCAN+rVV10": 3.53, "PBEsol": 3.21, "HSE06": 3.67, "DD-PBE0": 3.67}, "r²SCAN": {"lowest_site": {"film's_bonds_changed": {"broken": {"Si–C": 3}, "made": {"Si–Si": 1}}, "neighbours_Å": "C 2.17, C 2.20, C 2.26, H 2.48, H 2.57, H 2.59, Si 2.59", "cell's_moment_μB": 0, "highest_filled_level": {"over_the_film's_valence_edge_eV": 0.08, "share_on_the_guest": 0.17}, "lowest_empty_level": {"over_the_film's_valence_edge_eV": 2.14, "share_on_the_guest": 0.52}, "film's_strain_energy_eV": 5.79, "atoms_within_3.6_Å_of_the_guest_xyz": "C -2.12 0.42 -0.08; C 0.75 0.63 1.97; C 1.78 1.27 -0.56; H 1.78 -1.65 0.50; H -0.31 0.63 -2.47; H 0.25 -2.57 0.22; Si -2.10 -1.50 -0.27; Si 2.41 0.61 1.07; C 1.30 -2.63 0.59; H 2.93 -0.77 1.06; Si 0.98 3.04 -0.37; H 0.73 -2.17 -2.36; C -1.17 1.21 -2.83; Si -2.64 1.21 -1.66; Si 0.63 2.48 2.42; Si -3.15 0.96 1.34"}, "highest_top": {"distance_from_the_lowest_site_Å": 3.3, "film's_bonds_changed_since_then": {"broken": {"Si–Si": 1, "C–H": 1}, "made": {"Si–C": 2}}, "neighbours_Å": "H 1.92, H 1.94, H 2.04, C 2.12, C 2.15, H 2.25, H 2.51", "cell's_moment_μB": 0, "highest_filled_level": {"over_the_film's_valence_edge_eV": 0.85, "share_on_the_guest": 0.24}, "film's_strain_energy_eV": 7.68, "atoms_within_3.6_Å_of_the_guest_xyz": "H 0.71 -1.19 -1.33; H -1.81 -0.16 -0.66; H -1.04 1.11 1.36; C -1.83 0.96 0.48; C 0.09 1.67 -1.35; H 1.96 0.05 1.09; H -0.39 0.97 -2.06; H -0.37 -0.63 2.40; H -1.76 -1.79 -1.07; Si -1.28 2.53 -0.41; H -0.16 -2.65 1.13; H 1.58 -2.24 1.01; Si 2.14 1.48 1.65; C 0.85 -3.06 0.97; H 3.19 -1.32 -0.28"}, "hops": [{"top_eV": 2.5, "neighbours_at_the_top_Å": "C 2.15, C 2.22, C 2.31, Si 2.60, Si 2.63, C 2.65", "next_site_eV": 0.32, "neighbours_there_Å": "C 2.11, H 2.18, C 2.30, H 2.47, C 2.50, Si 2.51, C 2.55", "guest_moves_Å": 3.4, "film's_largest_move_Å": 3.5, "lesser_sites_passed": 5}, {"top_eV": 2.4, "neighbours_at_the_top_Å": "H 2.15, C 2.23, C 2.33, H 2.34, C 2.34, Si 2.44, C 2.45, Si 2.78", "next_site_eV": 0.31, "neighbours_there_Å": "C 2.14, H 2.21, H 2.24, C 2.31, H 2.35, H 2.42, Si 2.60", "guest_moves_Å": 3.1, "film's_largest_move_Å": 2.0, "lesser_sites_passed": 2}, {"top_eV": 2.49, "neighbours_at_the_top_Å": "H 1.95, H 2.00, H 2.20, H 2.27, H 2.44, C 2.44, Si 2.55, C 2.59", "next_site_eV": 0.38, "neighbours_there_Å": "H 1.87, H 2.19, H 2.37, C 2.38, H 2.39, C 2.50, C 2.54, Si 2.56, Si 2.63", "guest_moves_Å": 0.5, "film's_largest_move_Å": 2.0, "lesser_sites_passed": 4}, {"top_eV": 3.61, "neighbours_at_the_top_Å": "H 1.92, H 1.94, H 2.04, C 2.12, C 2.15, H 2.25, H 2.51", "next_site_eV": 1.53, "neighbours_there_Å": "H 1.89, H 1.90, H 2.10, C 2.25, H 2.28, H 2.28, H 2.41, Si 2.65", "guest_moves_Å": 3.9, "film's_largest_move_Å": 2.9, "lesser_sites_passed": 4}, {"top_eV": 3.04, "neighbours_at_the_top_Å": "H 1.87, H 2.09, H 2.37, H 2.46, H 2.51, H 2.51, Si 2.58, H 2.64", "next_site_eV": 0.6, "neighbours_there_Å": "H 1.89, H 2.11, H 2.16, H 2.29, C 2.33, C 2.36, Si 2.72", "guest_moves_Å": 6.4, "film's_largest_move_Å": 2.5, "lesser_sites_passed": 9}, {"top_eV": 3.59, "neighbours_at_the_top_Å": "H 1.81, H 1.86, H 2.19, H 2.25, H 2.31, Si 2.50", "next_site_eV": 3.05, "neighbours_there_Å": "H 1.84, H 1.87, H 1.97, H 2.14, H 2.29, H 2.29, H 2.31, H 2.52, Si 2.60", "guest_moves_Å": 5.9, "film's_largest_move_Å": 4.6, "lesser_sites_passed": 4}], "film's_bonds_changed_at_the_end": {"broken": {"Si–Si": 1, "Si–H": 1, "C–H": 1}, "made": {"Si–C": 2}}, "lasting_change_in_the_film_eV": 1.49}}}, "doubts": ["Some of these results are doubtful; see the notes after them."], "notes_on_the_results": {"doubts": ["In cell 2 the guest leaves the film damaged, so a lower way probably exists, which may be a collective one.", "In cell 3 the guest leaves the film damaged, so a lower way probably exists, which may be a collective one."]}, "run_times": ["further relaxations at one charge, in r²SCAN at the searches' cutoff, in our DFT code, 3 runs (145 atoms): 82 to 95 s each on one H100.", "a stretch of the search for hops, in r²SCAN at the searches' cutoff, in our DFT code, 7 runs (145 atoms): 312 to 2,628 s each on one H100.", "searches for saddles and their ends with a learned potential, and not DFT, 6 runs (145 atoms): 537 to 937 s each on one shared H100.", "saddles from proposed paths, in r²SCAN at the searches' cutoff, in our DFT code, 3 runs (145 atoms): 136 to 234 s each on one H100.", "bands that could complete a lower chain, in r²SCAN at the searches' cutoff, in our DFT code (145 atoms): 51 s on one H100.", "single points in r²SCAN, with the search for lower states, in our DFT code, 12 runs (144 to 145 atoms): 97 to 815 s each on 8 vCPUs (AMD EPYC 9755).", "single points in r²SCAN, then r²SCAN+rVV10, then PBEsol, with the search for lower states, in our DFT code, 9 runs (145 atoms): 148 to 441 s each on 8 vCPUs (AMD EPYC 9755).", "single points in HSE06, then DD-PBE0, with the search for lower states, in our DFT code, 9 runs (145 atoms): 26 to 118 s each on one H100.", "relaxations of the film with the guest taken out, in r²SCAN at the searches' cutoff, in our DFT code, 3 runs (144 atoms): 433 to 579 s each on 4 vCPUs (AMD EPYC 9755)."]}